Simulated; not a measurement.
{"formula": "Rh2GaAs", "space_group": "P2_1/c", "property": "electric field gradients and quadrupole couplings", "method": {"name": "r²SCAN", "program": "dft", "known_error": "In our tests on 74 crystals, 83 quadrupole couplings of various elements lay typically 10% from the measured ones, and within 25% four times in five, though small ones can be far off."}, "notes": ["The gradients are for atoms at rest. Vzz is the tensor's principal value of largest size. A coupling is the size of eQVzz/h, for the isotope's tabulated quadrupole moment Q (Stone, IAEA, INDC(NDS)-0833, 2021). A site's number counts its element's sites in the structure's order."], "caution": "Some of these results are doubtful; see the notes after them.", "values": {"sites": {"Rh1": {"Vzz_1e21_V_per_m2": 3.27, "asymmetry": 0.66}, "Rh2": {"Vzz_1e21_V_per_m2": 5.84, "asymmetry": 0.94}, "Ga": {"Vzz_1e21_V_per_m2": -4.63, "asymmetry": 0.62, "isotope": "69Ga", "quadrupole_coupling_size_MHz": 19.1, "highest_NQR_line_MHz": 10.2}, "As": {"Vzz_1e21_V_per_m2": -8.07, "asymmetry": 0.67, "Vzz_axis": "at 31° to its shortest bond (to Rh)", "isotope": "75As", "quadrupole_coupling_size_MHz": 60.7, "highest_NQR_line_MHz": 32.5}}}, "structure": {"cell": {"a": 6.898, "b": 6.297, "c": 5.648, "beta": 89.97}, "sites": [["Rh", "4e", 0.1055, 0.2075, 0.4924], ["Rh", "4e", 0.3574, 0.7017, 0.0052], ["Ga", "4e", 0.3805, 0.0845, 0.1962], ["As", "4e", 0.1339, 0.5621, 0.3053]], "relaxed_in": "r²SCAN", "starting_structure": "a calculated one from the Alexandria database"}, "ground_state": {"method": "r²SCAN", "program": "dft", "energy_above_hull_meV_per_atom": 61, "magnetic_order": "none"}, "notes_on_the_results": {"notes": ["By Löwdin's projections, As's p orbital along the axis of Vzz holds 1.18 electrons, and the two across it 1.08 each on average. These counts move charge from anions to cations, so they compare only between sites with like neighbours, and to about 0.03 electron. In our tests an imbalance of under 0.2 electron followed the gradient poorly.", "At Rh1, Rh2 and Ga, a coarser mesh of k-points may change the gradient by up to a quarter, or by 0.04 × 10²¹ V/m² where it is small.", "Where the asymmetry is near 1, Vzz's sign and axis say little."]}, "run_times": {"this_property": ["r²SCAN single point with electric field gradients, 2 runs (16 atoms): 28 s (360 k-points) and 65 s (720 k-points) on 16 vCPUs (Intel Xeon).", "r²SCAN single point (16 atoms, 360 k-points): 37 s on 16 vCPUs (Intel Xeon).", "Together these used 35 vCPU-minutes."]}}